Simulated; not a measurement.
{"formula": "Ba2PtAu3", "space_group": "Pmm2", "property": "electric field gradients and quadrupole couplings", "method": {"name": "r²SCAN", "program": "dft", "known_error": "These runs use's own PAW data, which differ from the ground state's."}, "notes": ["The gradients are for atoms at rest. Vzz is the tensor's principal value of largest size. A coupling is the size of eQVzz/h, for the isotope's tabulated quadrupole moment Q (Stone, IAEA, INDC(NDS)-0833, 2021). A site's number counts its element's sites in the structure's order.", "Spin–orbit coupling is left out, which can move the gradients at and beside Pt and Au. In our tests it moved some heavy elements' by next to nothing, and Bi's in Bi₂Se₃ by over half.", "We haven't compared a gradient at Pt with measurement, so the known error doesn't cover it."], "caution": "Some of these results are doubtful; see the notes after them.", "values": {"sites": {"Ba1": {"Vzz_1e21_V_per_m2": -4.05, "asymmetry": 0.76, "isotope": "137Ba", "quadrupole_coupling_size_MHz": 23.1, "highest_NQR_line_MHz": 12.6}, "Ba2": {"Vzz_1e21_V_per_m2": -3.83, "asymmetry": 0.88, "isotope": "137Ba", "quadrupole_coupling_size_MHz": 21.9, "highest_NQR_line_MHz": 12.2}, "Pt": {"Vzz_1e21_V_per_m2": 20.9, "asymmetry": 0.12}, "Au1": {"Vzz_1e21_V_per_m2": 29.1, "asymmetry": 0.39, "Vzz_axis": "along a", "isotope": "197Au", "quadrupole_coupling_size_MHz": 385, "highest_NQR_line_MHz": 197}, "Au2": {"Vzz_1e21_V_per_m2": 33.1, "asymmetry": 0.34, "Vzz_axis": "along a", "isotope": "197Au", "quadrupole_coupling_size_MHz": 438, "highest_NQR_line_MHz": 223}, "Au3": {"Vzz_1e21_V_per_m2": 28.8, "asymmetry": 0.09, "Vzz_axis": "along a", "isotope": "197Au", "quadrupole_coupling_size_MHz": 381, "highest_NQR_line_MHz": 191}}}, "structure": {"cell": {"a": 4.294, "b": 4.734, "c": 8.212}, "sites": [["Ba", "1a", 0, 0, 0], ["Ba", "1b", 0, 0.5, 0.4773], ["Pt", "1c", 0.5, 0, 0.3172], ["Au", "1c", 0.5, 0, 0.6458], ["Au", "1d", 0.5, 0.5, 0.1591], ["Au", "1d", 0.5, 0.5, 0.8218]], "relaxed_in": "r²SCAN", "starting_structure": "a calculated one from the Alexandria database"}, "ground_state": {"method": "r²SCAN", "program": "dft", "energy_above_hull_meV_per_atom": 40, "magnetic_order": "none"}, "notes_on_the_results": {"notes": ["By Löwdin's projections in the DFT code, Au1's d orbitals hold 9.74 electrons, and dxy + dx²−y² − (dxz + dyz)/2 − dz² is −0.02, with z along the axis of Vzz; Au2's d orbitals hold 9.71 electrons, and dxy + dx²−y² − (dxz + dyz)/2 − dz² is −0.02, with z along the axis of Vzz; Au3's d orbitals hold 9.76 electrons, and dxy + dx²−y² − (dxz + dyz)/2 − dz² is −0.01, with z along the axis of Vzz. These counts move charge from anions to cations, so they compare only between sites with like neighbours, and to about 0.03 electron. A positive imbalance makes Vzz more positive, but uneven p orbitals, which aren't counted, often outweigh it.", "The gradient at Pt is what is left of large parts that cancel.", "The gradient at Au1, Au2 and Au3 is less sure than the known error says. Those of linear gold(I) were 11 to 38% too small, and those of square-planar gold(III) up to 1.9 mm/s off, most of all where the measured one is near zero.", "At Ba1, Ba2 and Pt, a coarser mesh of k-points may change the gradient by up to a quarter, or by 0.04 × 10²¹ V/m² where it is small.", "Where the asymmetry is near 1, Vzz's sign and axis say little."]}, "run_times": {"this_property": ["r²SCAN single point with electric field gradients (6 atoms, 2,352 k-points): 90 s on 4 vCPUs (Intel Xeon).", "r²SCAN single point with electric field gradients on a coarser k-mesh as a check (6 atoms, 1,100 k-points): 2.3 min on 4 vCPUs (Intel Xeon).", "r²SCAN single point (6 atoms, 540 k-points): 42 s on 4 vCPUs (AMD EPYC).", "Together these used 18 vCPU-minutes."]}}